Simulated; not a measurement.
{"step": "H in the O vacancy → the vacancy + H on a nearby anion, in a cell of charge +1", "site": "a vacancy of O", "place": "1.7 Å into the amorphous Hf₀.₅Zr₀.₅O₂ from interface 2, the first interface of SiO₂ with Hf₀.₅Zr₀.₅O₂", "stack": "Hf₀.₅Zr₀.₅O₂/SiO₂ on Si(001)", "series": ["the step H in the O vacancy → the vacancy + H on a nearby anion, in a cell of charge +1, at the O vacancy of amorphous Hf₀.₅Zr₀.₅O₂ in a stack of Hf₀.₅Zr₀.₅O₂/SiO₂ on Si(001), by its depth at interface 2, the first interface of SiO₂ with Hf₀.₅Zr₀.₅O₂"], "model": "The clean cell has 289 atoms and is 10.9 × 10.9 Å in the plane. It repeats 16 Å of Si, 6 Å of amorphous SiO₂, 10 Å of amorphous Hf₀.₅Zr₀.₅O₂ and 6 Å of amorphous SiO₂, with no vacuum. The cell is a periodic stack of 16 Å of Si(001), at its own r²SCAN lattice in the plane, and 10 Å of amorphous Hf₀.₅Zr₀.₅O₂, of about 7.5 g/cm³, with 6 Å of amorphous SiO₂ between them on each side. The channel's two faces have 24 Si–O and 4 Si–H bonds, and 2 Si–Si between their own atoms. The film has just enough oxygen to close every shell. The learned potentials NEP89 and PET-MAD melted the film and cooled it over about 160 ps, with restraints that kept the faces' chosen bonds, the layers and a small dipole, and kept it from crystallising. It was chosen from several such quenches for a clean gap and a weak field in the channel, in r²SCAN, as HfO₂/SiO₂ on Si(001), whose elements were then changed. r²SCAN made and undid 12 defects in it, to let it settle, and relaxed its atoms and its period. A real interface has many local structures, and this is only one model.", "method": "Plane-wave PAW DFT in our DFT code, with waves that fade out about a cutoff of 510 eV and end at 561, the one k-point (¼, ¼, ¼) and 0.01 eV of Gaussian smearing. A model of springs sketched routes for this step, with its possible partners and the sides from which they meet. A learned potential followed those, and proposed 4 routes. The meta-GGA r²SCAN took a single point at each one's top, and relaxed the ends of the lowest 3, with all atoms free in a fixed lattice. It ran a climbing-image nudged elastic band of five inner images on 1 of them. The screened hybrid HSE06 then relaxed that route's ends and band again. The values in the double range-separated hybrid HISS are single points on HSE06's structures. A charge's periodic images are removed by this study's own solution of Komsa and Pasquarello's model for layered dielectrics. A band edge is the bulk's in the same functional, lined up by the potential in its layer. Every functional's start, top and end were solved with a search for lower electronic states. This is one step at one site of one model, and another mechanism can be lower. The energies have no vibrations, tunnelling or temperature.", "known_errors": "Against 10 measured activation energies of H₂'s reaction with dangling bonds and of the H's loss, with zero-point terms, HSE06 was 0.35 eV off on average (16% of their size). That missed our marks, but beat predicting no change between like cases. The others' mean misses were: HISS 0.36 eV (17%), r²SCAN 0.39 eV (18%). At the Si and Ge of a channel, its barriers counted from H₂ in the gas were on average 0.33 eV too low (21%), and its energies to free an H atom 0.48 eV too high (18%). Some of the measured barriers count from H₂ dissolved in the oxide, which could move that first error by 0.1 eV (6%) either way. Those are all in Si, SiGe, SiC or SiO₂, and no other material's, passivant's or step's energy was checked. In 162 cases drawn at random, a wider search from another seed found a top over 0.1 eV lower in r²SCAN for 11, by up to 1.05 eV (65% of its barrier). In 124 cases, VASP's r²SCAN barrier on the same structures differed by 0.01 eV on average (0.9%).", "notes": ["The two paths differ in whether Hf239–H290 and Zr208–O273 change, so some of the functionals' spread may come from that."], "conventions": "The reaction energy is the end's less the start's. Each is this route's own local minimum, with the reactants or the products side by side, and their lowest form can lie well under it. Atoms keep their numbers in the clean stack, but for added ones and the site's own H, which follow those, and z runs across the layers. Each near atom is given in one periodic image, so a bond may cross the cell's edge. An IAO charge is an atom's charge in our DFT code's intrinsic atomic orbitals. This thin cell's gap is wider than the bulk's, so it can hold a carrier on atoms that it would leave in a thick layer.", "bonds_in_HSE06": {"broken": ["Hf239–H290", "Hf253–H290", "Hf285–H290"], "formed": ["O273–H290"]}, "barrier_eV": {"HSE06": 2.01, "HISS": 2.19, "r²SCAN": 2.06}, "reverse_barrier_eV": {"HSE06": 0.29, "HISS": 0.39, "r²SCAN": 0.19}, "reaction_energy_eV": {"HSE06": 1.72, "HISS": 1.8, "r²SCAN": 1.87}, "agreement_of_the_functionals": {"spread_of_the_barrier": "0.18 eV, or 9% of HSE06's barrier", "all_give_the_reaction_energy_one_sign": true}, "paths": {"HSE06": {"distance_along_it_angstrom": [0.0, 0.47, 1.05, 1.56, 1.95, 2.34, 2.73], "uncorrected_energy_eV": [0.0, 0.06, 0.87, 2.02, 1.8, 1.74, 1.73], "lengths_angstrom": {"Hf239–H290": [1.98, 1.98, 2.02, 2.12, 2.35, 2.48, 2.5], "Hf253–H290": [2.11, 2.14, 2.39, 2.68, 2.86, 2.97, 3.03], "O273–H290": [2.66, 2.42, 1.85, 1.22, 0.99, 0.98, 0.98], "Hf285–H290": [2.07, 2.1, 2.32, 2.57, 2.82, 3.01, 3.09]}}, "r²SCAN": {"distance_along_it_angstrom": [0.0, 0.42, 0.93, 1.36, 1.82, 2.3, 2.82], "uncorrected_energy_eV": [0.0, 0.01, 0.25, 1.09, 2.07, 1.91, 1.89], "lengths_angstrom": {"Zr208–O273": [2.55, 2.73, 2.86, 2.96, 3.11, 3.05, 2.94], "Hf239–H290": [1.98, 1.98, 1.98, 2.02, 2.13, 2.39, 2.47], "Hf253–H290": [2.13, 2.1, 2.23, 2.43, 2.7, 2.91, 3.01], "O273–H290": [2.72, 2.62, 2.23, 1.77, 1.2, 1.0, 0.99], "Hf285–H290": [2.07, 2.05, 2.17, 2.36, 2.6, 2.91, 3.07]}}}, "hydrogen's_vibrations_in_r²SCAN": {"moving_atoms_with_all_others_held": ["H290"], "harmonic_modes_per_cm": {"start": [820, 1304, 1546], "top": ["1127i", 994, 1494], "end": [723, 823, 3176]}, "zero_point_energy_to_add_eV": {"barrier": {"H": -0.073, "D": -0.052}, "reverse_barrier": {"H": -0.138, "D": -0.098}, "reaction_energy": {"H": 0.065, "D": 0.046}}}, "rates": {"about": "Estimates as (kT/h) exp(−barrier/kT), with any zero-point term above, and with no entropy or tunnelling. They are for atoms that already lie as at that end, so the supply of a reactant isn't in them. A barrier under 0.15 eV has none, nor has a path with no top between its ends, or an end that is held or that lies over a dip. The isotope ratio is from the harmonic partition functions of the modes above. An error of 0.1 eV is a factor of 18 at 125 °C, and of 6 at 400 °C.", "forward at 125 °C": {"log10_per_second": {"HSE06": -11.6, "HISS": -13.9, "r²SCAN": -12.2}, "spread_in_decades": 2.3, "rate_over_that_with_D_for_every_moving_H": 2.0}, "forward at 400 °C": {"log10_per_second": {"HSE06": -1.4, "HISS": -2.7, "r²SCAN": -1.7}, "spread_in_decades": 1.3, "rate_over_that_with_D_for_every_moving_H": 1.6}, "reverse at 125 °C": {"log10_per_second": {"HSE06": 11.0, "HISS": 9.7}, "spread_in_decades": 1.3, "rate_over_that_with_D_for_every_moving_H": 3.6}, "reverse at 400 °C": {"log10_per_second": {"HSE06": 12.0, "HISS": 11.3}, "spread_in_decades": 0.7, "rate_over_that_with_D_for_every_moving_H": 2.3}}, "electrons_in_HSE06": {"gap of Si, eV": 1.13, "start": {"iao_charges": {"H290": -0.29, "Hf239": 1.57, "Hf285": 1.45, "Hf253": 1.5, "O273": -0.81}, "localised orbitals over the valence edge of Si": [{"eV": 1.85, "spin": "both", "filling": 0.0, "largest_shares": {"Zr274": 0.17, "Hf239": 0.08, "Zr283": 0.07, "Hf285": 0.05}}]}, "top": {"iao_charges": {"H290": 0.12, "Hf239": 1.4, "Hf285": 1.32, "Hf253": 1.4, "O273": -0.79}, "localised orbitals over the valence edge of Si": [{"eV": -0.81, "spin": "both", "filling": 1.0, "largest_shares": {"H290": 0.27, "O273": 0.12, "Hf285": 0.11, "Hf239": 0.11}}, {"eV": 1.97, "spin": "both", "filling": 0.0, "largest_shares": {"Hf253": 0.1, "Hf285": 0.1, "Zr274": 0.09, "Hf239": 0.05}}]}, "end": {"iao_charges": {"H290": 0.33, "Hf239": 1.36, "Hf285": 1.24, "Hf253": 1.33, "O273": -0.78}, "localised orbitals over the valence edge of Si": [{"eV": -0.34, "spin": "both", "filling": 1.0, "largest_shares": {"Hf285": 0.14, "Hf239": 0.13, "Hf253": 0.12, "H290": 0.08}}]}}, "ends_in_HSE06": {"start": [{"atom": "H290", "bonds_angstrom": {"Hf239": 1.977, "Hf285": 2.066, "Hf253": 2.105}, "bond_angles_degrees": [104.7, 117.9, 129.9]}, {"atom": "Hf239", "bonds_angstrom": {"O241": 1.957, "H290": 1.977, "O256": 2.056, "O215": 2.086, "O132": 2.163, "O273": 2.485, "O121": 2.488}}, {"atom": "Hf285", "bonds_angstrom": {"O183": 2.011, "O234": 2.043, "O151": 2.051, "H290": 2.066, "O179": 2.148, "O225": 2.153, "O132": 2.309}}, {"atom": "Hf253", "bonds_angstrom": {"O197": 1.974, "O195": 1.995, "O179": 2.007, "H290": 2.105, "O259": 2.194, "O121": 2.257}}, {"atom": "O273", "bonds_angstrom": {"Zr283": 2.056, "Zr274": 2.059, "Hf239": 2.485, "Zr208": 2.697}, "bond_angles_degrees": [84.1, 94.4, 99.7, 102.9, 126.0, 152.8]}], "end": [{"atom": "H290", "bonds_angstrom": {"O273": 0.978}}, {"atom": "Hf239", "bonds_angstrom": {"O241": 1.952, "O256": 2.08, "O132": 2.112, "O215": 2.142, "O121": 2.373}}, {"atom": "Hf285", "bonds_angstrom": {"O183": 2.013, "O151": 2.077, "O179": 2.153, "O234": 2.168, "O225": 2.183, "O132": 2.283}}, {"atom": "Hf253", "bonds_angstrom": {"O197": 1.984, "O179": 2.02, "O195": 2.079, "O259": 2.223, "O121": 2.243}}, {"atom": "O273", "bonds_angstrom": {"H290": 0.978, "Zr283": 2.133, "Zr274": 2.168}, "bond_angles_degrees": [103.5, 104.6, 107.0]}]}, "near_atoms_in_HSE06_angstrom": {"start": {"H290": [-0.58, 0.57, -0.82], "O273": [1.28, -0.87, 0.42], "Hf239": [0.78, -0.31, -1.94], "O151": [0.49, 1.68, 1.23], "O149": [-0.75, -0.57, 2.25], "Hf285": [-0.34, 2.58, -0.41], "Zr274": [2.32, 0.82, 0.97], "Hf253": [-2.66, 0.24, -0.7], "O179": [-2.03, 1.67, 0.56], "O256": [0.53, -2.29, -1.44], "O197": [-2.36, -1.56, 0.04], "O215": [2.6, 0.42, -1.24], "Zr283": [0.83, -1.74, 2.23], "O121": [-1.6, -0.91, -2.33], "O132": [0.54, 1.79, -2.39], "Hf141": [-1.24, 1.36, 2.57], "O279": [2.55, -0.44, 2.61], "O128": [1.52, -3.42, 1.29], "O241": [0.84, -0.7, -3.86], "Zr208": [2.35, -3.12, -0.62], "O259": [-2.9, 1.07, -2.72], "O183": [-1.78, 3.47, -1.5], "O125": [3.93, -2.01, 0.25], "O286": [3.47, -2.14, -2.13]}, "top, those over 0.1 Å from the start": {"H290": [0.0, 0.0, 0.0], "O273": [0.94, -0.64, 0.42], "O151": [0.51, 1.76, 1.31], "O149": [-0.82, -0.54, 2.33], "O128": [1.45, -3.32, 1.21], "Zr208": [2.39, -3.18, -0.69], "O125": [3.8, -1.97, 0.27], "O286": [3.58, -2.21, -2.13]}, "end, those over 0.1 Å from the start": {"H290": [0.17, -0.41, 0.39], "O273": [1.06, -0.77, 0.57], "Hf239": [0.67, -0.22, -2.05], "O149": [-0.72, -0.55, 2.36], "Zr274": [2.36, 0.91, 1.01], "Hf253": [-2.55, 0.28, -0.75], "O256": [0.58, -2.2, -1.42], "O197": [-2.24, -1.5, 0.06], "O215": [2.52, 0.36, -1.15], "Zr283": [0.83, -1.78, 2.43], "O241": [0.76, -0.64, -3.96], "O125": [3.81, -1.93, 0.3], "O286": [3.59, -2.16, -2.09]}}, "run_times": ["r²SCAN relaxation in our DFT code (289 atoms): 153 s on 16 vCPUs (AMD EPYC).", "r²SCAN single point with a search for lower states in our DFT code, 4 runs (289 atoms): 175 to 442 s each on 32 vCPUs (AMD EPYC).", "sketches of the reaction's routes from a model of springs: 5 s on 2 vCPUs (AMD EPYC).", "searches for saddles and their ends with a learned potential, and not DFT (289 atoms): 27 s on one shared H100.", "r²SCAN single point in our DFT code, 4 runs (289 atoms): 92 to 144 s each on 16 vCPUs (AMD EPYC, Intel Xeon).", "r²SCAN relaxation of a reaction's end in our DFT code, 6 runs (289 atoms): 233 to 531 s each on 16 vCPUs (AMD EPYC, Intel Xeon, Intel Xeon 6975P-C).", "r²SCAN elastic band in our DFT code (289 atoms): 771 s on 32 vCPUs (AMD EPYC).", "HSE06 relaxation in our DFT code (289 atoms): 484 s on 32 vCPUs (AMD EPYC).", "HSE06 single point with a search for lower states in our DFT code (289 atoms): 1,316 s on 32 vCPUs (AMD EPYC).", "HSE06 relaxation of a reaction's end in our DFT code, 2 runs (289 atoms): 24 to 33 s each on one H100.", "HSE06 elastic band in our DFT code (289 atoms): 2,716 s on 60 vCPUs (AMD EPYC).", "HSE06 single point with a search for lower states in our DFT code, 3 runs (289 atoms): 69 to 81 s each on one H100.", "HISS single point with a search for lower states in our DFT code, 3 runs (289 atoms): 96 to 100 s each on one H100.", "HISS single point with a search for lower states in our DFT code (289 atoms): 1,552 s on 32 vCPUs (AMD EPYC).", "r²SCAN displacements of hydrogen in our DFT code, 3 runs (289 atoms): 283 to 355 s each on 16 vCPUs (AMD EPYC)."]}